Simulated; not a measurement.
{"formula": "Fe7Pt", "space_group": "Im-3m", "property": "shifts of the vibrations at Γ with pressure", "method": {"name": "harmonic modes at Γ, from force constants by displacements in r²SCAN, in cells with 2% less and more volume, with the shape and atoms relaxed, in the same magnetic order", "program": "The DFT code, with our own scripts for the modes and their slopes", "known_error": "In our only test on a metal, Sb, the slope was nearly twice the measured one, while in 14 insulators without moments, half of 62 measured slopes, all under 10 cm⁻¹ per GPa, were met within 0.4."}, "notes": ["A Grüneisen parameter is −d ln ν/d ln V, and a slope is that times the frequency over the bulk modulus, both at zero pressure and 0 K.", "In our tests, two codes' Grüneisen parameters differed by up to 0.15 for lines above 170 cm⁻¹, and mostly by up to 0.4 for those from 90 to 150, and none under 90 was compared. For a line near 90 cm⁻¹ that pressure softens fast, they were −5.9 and −4.4.", "In our tests on 20 non-magnetic metals in r²SCAN, 1.5 times the k-points along each axis changed the highest line's Grüneisen parameter by 3% or less in 18, and by 10 and 14% in the other two.", "The k-points can move a metal's low modes far: in our tests a denser mesh raised one by half in one metal, and made a large imaginary one real in another.", "The values leave out spin–orbit coupling.", "The remaining notes are on the crystal's structure and ground state.", "r²SCAN puts the magnetic metals Cr, Fe and Co too low in energy beside many of their compounds, so one that has been made can seem unstable, most of all where that element is among its competing phases.", "r²SCAN can give a metal moments that are too large, or that the real one lacks, and can choose the wrong order."], "caution": "Some of these results are doubtful; see the notes after them.", "structure": {"cell": {"a": 5.827}, "sites": [["Fe", "6b", 0, 0.5, 0.5], ["Fe", "8c", 0.25, 0.25, 0.25], ["Pt", "2a", 0, 0, 0]], "relaxed_in": "r²SCAN", "starting_structure": "a calculated one, made by putting other elements into a structure from the Materials Project or the Crystallography Open Database and relaxing it with the learned potential PET-OMat"}, "values": {"highest_mode_slope_cm-1_per_GPa": 3.3, "highest_mode_gruneisen_parameter": 2.1, "least_gruneisen_parameter_of_modes_from_50_cm-1": 1.35, "modes": [{"frequency_cm-1": 132, "symmetry": "T1u", "allowed_in": "infrared", "gruneisen_parameter": 1.4, "slope_cm-1_per_GPa": 0.9, "kinetic_energy_and_motion": "Fe 52%, Pt 48%"}, {"frequency_cm-1": 161, "symmetry": "T2u", "allowed_in": "neither Raman nor infrared", "gruneisen_parameter": 1.4, "slope_cm-1_per_GPa": 1.1, "kinetic_energy_and_motion": "Fe 100%"}, {"frequency_cm-1": 201, "symmetry": "T1u", "allowed_in": "infrared", "gruneisen_parameter": 1.72, "slope_cm-1_per_GPa": 1.8, "kinetic_energy_and_motion": "Fe 94%"}, {"frequency_cm-1": 211, "symmetry": "Eu", "allowed_in": "neither Raman nor infrared", "gruneisen_parameter": 1.35, "slope_cm-1_per_GPa": 1.5, "kinetic_energy_and_motion": "Fe 100%"}, {"frequency_cm-1": 227, "symmetry": "A2u", "allowed_in": "neither Raman nor infrared", "gruneisen_parameter": 2.11, "slope_cm-1_per_GPa": 2.5, "kinetic_energy_and_motion": "Fe 100%"}, {"frequency_cm-1": 279, "symmetry": "T2u", "allowed_in": "neither Raman nor infrared", "gruneisen_parameter": 2.37, "slope_cm-1_per_GPa": 3.4, "kinetic_energy_and_motion": "Fe 100%"}, {"frequency_cm-1": 285, "symmetry": "T1u", "allowed_in": "infrared", "gruneisen_parameter": 2.01, "slope_cm-1_per_GPa": 2.9, "kinetic_energy_and_motion": "Fe 100%"}, {"frequency_cm-1": 307, "symmetry": "T1u", "allowed_in": "infrared", "gruneisen_parameter": 2.1, "slope_cm-1_per_GPa": 3.3, "kinetic_energy_and_motion": "Fe 87%"}], "bulk_modulus_GPa": 194}, "ground_state": {"method": "r²SCAN", "program": "dft", "energy_above_hull_meV_per_atom": 9, "magnetic_order": "ferromagnetic"}, "notes_on_the_results": {"notes": ["If it's really a metal, free electrons largely hide the infrared lines.", "A separate calculation of its harmonic spectrum, by frozen waves, found no imaginary mode at its own wavevectors.", "The remaining notes are on the crystal's structure and ground state.", "Another structure of this formula, one from our own calculations in space group Cmmm, lies 5 meV per atom below the crystal."]}, "run_times": {"this_property": ["r²SCAN relaxation in a fixed cell, 3 runs (8 atoms, 10×10×10 k-mesh, spin-polarised, 1 step): 8 to 9 s each on 16 vCPUs (AMD EPYC), summing to 25 s.", "r²SCAN finite-difference Γ-point phonons with their ground state, 3 runs (8 atoms, 10×10×10 k-mesh, spin-polarised): 3.2 to 3.8 min each on 16 vCPUs (Intel Xeon), summing to 10 min.", "Together these used 2.9 vCPU-hours."]}}